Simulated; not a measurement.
{"formula": "Cr3Ir", "space_group": "Pm-3n", "property": "the elastic constants, and the bulk, shear and Young's moduli, in HSE06", "method": {"name": "small strains in HSE06, starting from the crystal as relaxed in HSE06", "program": "dft", "run_in": "HSE06", "in_general": "The crystal is relaxed in HSE06, with D3 dispersion if its ground state is in HSE06+D3 or has layers, chains or molecules, and strained slightly along each independent direction, in its magnetic order. Each cell's atoms are relaxed on a coarse k-mesh, and r²SCAN's change of stress on a fine one corrects for that, except in magnetic, correlated or nearly gapless insulators. The moduli are Hill's means at 0 K. The DFT code relaxes the crystal and each strained cell's atoms, and gives the stresses. Our own scripts combine them and fit the constants.", "caveats": ["Those differ slightly, which adds to the error of any difference between the runs, and can by itself fail a check."]}, "caution": "Some of these results are doubtful; see the notes after them.", "values": {"bulk_modulus_in_HSE06_in_GPa": null, "shear_modulus_in_HSE06_in_GPa": null, "Young's_modulus_in_HSE06_in_GPa": null}, "structure": {"cell": {"a": 4.867}, "sites": [["Cr", "6c", 0.25, 0, 0.5], ["Ir", "2a", 0, 0, 0]], "relaxed_in": "HSE06", "starting_structure": "a measured one from the Crystallography Open Database"}, "notes_on_the_results": {"notes": ["There are no reliable elastic constants in HSE06. A strained cell lies 0.9 meV per atom lower than it would if its stress were linear in the strain, so the stresses give no reliable elastic constants. That can happen where a strain lets an open shell's orbitals or spins settle into another state, or where the crystal is near an instability.", "A linear fit to the stresses all the same gives, in GPa, C₁₁ = 232, C₁₂ = 68.5, C₄₄ = 55.6 (atoms relaxed under strains of about 2%, averaged over magnetic domains). Hill's mean of those gives a bulk modulus of 123 GPa and a shear modulus of 64.9 GPa. These numbers may be far off, and don't count as results."]}, "run_times": {"this_calculation": ["r²SCAN relaxation in a fixed cell for the elastic constants, 5 runs (8 atoms, 14×14×14 k-mesh, spin-polarised): from 4.9 min (3 steps) to 12 min (4 steps) on 16 vCPUs, summing to 43 min.", "HSE06 relaxation in a fixed cell for the elastic constants, 5 runs (8 atoms, 54 k-points, spin-polarised): from 99 s (3 steps) to 8.8 min (5 steps) on 16 vCPUs, summing to 24 min.", "r²SCAN single point for the elastic constants, 9 runs (8 atoms, spin-polarised): from 10 s (54 k-points) to 16 s (108 k-points) on 4 vCPUs, summing to 2.0 min.", "r²SCAN single point for the elastic constants, 5 runs (8 atoms, 14×14×14 k-mesh, spin-polarised): 1.9 to 5.2 min each on 16 vCPUs, summing to 15 min.", "HSE06 single point for the elastic constants, 4 runs (8 atoms, 108 k-points, spin-polarised): 1.9 to 4.4 min each on 16 vCPUs, summing to 12 min.", "Together these used 25 vCPU-hours."]}}